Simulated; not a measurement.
{"formula": "Ba3MoN4", "space_group": "Pbca", "property": "dielectric response", "method": {"name": "r²SCAN perturbation theory, at 0 K", "program": "dft", "known_error": "In our tests against measurements, in r²SCAN, electronic permittivities over 5, in transition metals' compounds, were typically 16% too high (12 crystals), and static ones under 20 in those compounds were 13% off (10, mostly measured at room temperature)."}, "notes": ["The indices and the reflectance, at normal incidence, hold well below the gap and above the vibrations, and the polarisability is by Clausius and Mossotti's relation. A single permittivity is a mean over directions, and the single index and the reflectance follow from the mean electronic permittivity. The principal indices are listed lowest first, and the birefringence is their spread.", "Tensors have x along a and y in the plane of a and b, and a Born tensor is that of the atom at its site's listed position, with a row for each direction of the field. An element's sites are numbered in the structure's order.", "The listed frequencies are harmonic, at Γ and transverse, with each degenerate set given once. Stability away from Γ wasn't calculated.", "The remaining notes are on the crystal's structure and ground state.", "The gap in r²SCAN is typically 20 to 30% too narrow, by our tests."], "values": {"static_permittivity": 15.9, "electronic_permittivity": 5.32, "ionic_permittivity": 10.6, "refractive_index": 2.31, "principal_refractive_indices": [2.275, 2.29, 2.354], "birefringence": 0.079, "reflectance_below_the_gap": 0.156, "electronic_polarisability_Å3_per_formula_unit": 24.3, "static_permittivity_tensor": [[16.4, 0, 0], [0, 15.1, 0], [0, 0, 16.3]], "electronic_permittivity_tensor": [[5.18, 0, 0], [0, 5.24, 0], [0, 0, 5.54]], "born_charges_e": [{"site": "Ba1", "mean": 2.72, "tensor": [[3.17, -0.26, 0.03], [-0.23, 2.29, -0.19], [-0.04, -0.32, 2.7]]}, {"site": "Ba2", "mean": 2.55, "tensor": [[2.92, 0.14, -0.1], [0.21, 2.41, 0.31], [-0.14, 0.27, 2.34]]}, {"site": "Ba3", "mean": 2.68, "tensor": [[1.73, 0.09, 0.32], [0.2, 3.03, 0.11], [0.47, 0.2, 3.27]]}, {"site": "Mo", "mean": 2.86, "tensor": [[2.8, 0.02, -0.32], [0.17, 2.64, -0.13], [-0.09, 0.19, 3.15]]}, {"site": "N1", "mean": -2.64, "tensor": [[-2.93, -0.84, -0.46], [-1.04, -2.57, -0.13], [-0.75, -0.22, -2.42]]}, {"site": "N2", "mean": -2.69, "tensor": [[-2.36, 0.69, 0.69], [0.7, -3.02, -1.26], [0.67, -1.41, -2.69]]}, {"site": "N3", "mean": -2.67, "tensor": [[-2.89, -0.87, 0.76], [-0.97, -2.33, 0.98], [0.79, 0.97, -2.78]]}, {"site": "N4", "mean": -2.81, "tensor": [[-2.43, 0.2, -0.99], [0.19, -2.43, 0.94], [-0.86, 1.1, -3.57]]}], "infrared_active_frequencies_cm-1": [43, 47, 59, 60, 63, 67, 68, 70, 73, 81, 83, 84, 89, 91, 93, 99, 103, 104, 109, 114, 116, 120, 125, 134, 138, 142, 143, 149, 154, 158, 163, 164, 178, 190, 193, 194, 209, 209, 211, 220, 232, 233, 339, 343, 351, 352, 354, 359, 361, 368, 375, 383, 387, 396, 408, 411, 412, 674, 682, 684, 696, 704, 704, 715, 746, 749, 853, 856, 860], "permittivity_that_each_adds": [0.12, 0.24, 0.77, 0.31, 0.16, 0.08, 0.0, 0.04, 0.02, 0.08, 0.0, 0.0, 0.09, 0.0, 0.01, 0.06, 0.18, 0.0, 0.15, 0.19, 0.0, 0.05, 0.18, 0.1, 1.43, 0.43, 0.24, 1.37, 0.11, 1.0, 0.48, 0.08, 0.03, 0.5, 0.12, 0.01, 0.01, 0.12, 0.11, 0.03, 0.05, 0.0, 0.0, 0.0, 0.01, 0.0, 0.07, 0.01, 0.11, 0.02, 0.05, 0.03, 0.02, 0.13, 0.05, 0.0, 0.04, 0.09, 0.05, 0.2, 0.1, 0.26, 0.24, 0.11, 0.03, 0.01, 0.0, 0.01, 0.0], "other_optical_frequencies_cm-1": [33, 42, 43, 44, 51, 52, 53, 58, 59, 61, 64, 68, 69, 69, 73, 75, 76, 77, 77, 82, 82, 84, 87, 87, 92, 94, 96, 96, 100, 102, 102, 103, 105, 107, 108, 109, 113, 113, 114, 114, 119, 122, 130, 131, 133, 136, 136, 142, 146, 149, 149, 154, 157, 159, 161, 164, 166, 168, 168, 169, 186, 190, 192, 192, 193, 206, 206, 211, 213, 213, 225, 233, 234, 237, 238, 341, 345, 345, 345, 346, 347, 354, 355, 357, 362, 366, 368, 370, 375, 376, 377, 380, 385, 388, 405, 408, 409, 410, 418, 425, 673, 679, 681, 685, 690, 692, 697, 700, 700, 712, 714, 739, 740, 762, 764, 853, 854, 855, 855, 858], "highest_polar_longitudinal_frequency_cm-1": 861}, "structure": {"cell": {"a": 10.399, "b": 12.175, "c": 10.877}, "sites": [["Ba", "8c", 0.0313, 0.1054, 0.1256], ["Ba", "8c", 0.1252, 0.643, 0.0287], ["Ba", "8c", 0.1997, 0.1192, 0.7213], ["Mo", "8c", 0.198, 0.114, 0.4041], ["N", "8c", 0.0728, 0.0162, 0.3477], ["N", "8c", 0.1209, 0.2186, 0.5036], ["N", "8c", 0.1895, 0.5366, 0.5059], ["N", "8c", 0.2113, 0.6774, 0.273]], "relaxed_in": "r²SCAN", "starting_structure": "a calculated one from the Materials Project"}, "ground_state": {"method": "r²SCAN", "program": "dft", "energy_above_hull_meV_per_atom": 0, "magnetic_order": "none"}, "notes_on_the_results": {"notes": ["Of the 10.6 that the ions add to the mean permittivity, 1.43 comes from the vibration at 138 cm⁻¹ (kinetic energy 39% N, 34% Ba and 27% Mo), 1.37 from that at 149 cm⁻¹ (54% N, 24% Mo and 22% Ba) and 1.00 from that at 158 cm⁻¹ (46% N, 29% Mo and 25% Ba). The lowest vibration that adds 0.1 or more is at 43 cm⁻¹ (86% Ba), and adds 0.12. The polar vibrations' mean frequency, weighted by what each adds and taken over inverse squares, is 108 cm⁻¹.", "The lowest optical vibration's kinetic energy is 79% Ba and 13% Mo, and the highest one's 99% N.", "The structure's symmetry forbids piezoelectricity."]}, "run_times": {"this_property": ["r²SCAN DFPT Γ-point phonons, permittivity and Born charges with their ground state (64 atoms, 3×3×3 k-mesh, further k-points of its own for the field's response): 20 s on one H100 GPU."]}}